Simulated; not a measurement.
{"formula": "Rh2FeSn", "space_group": "I4/mmm", "property": "relaxed structure and ground state", "method": {"name": "BEEF-vdW", "program": "VASP 6.6.1", "in_general": "The crystal is relaxed with density functional theory in VASP, a plane-wave PAW code, using BEEF-vdW, a nonlocal van der Waals functional that was trained on molecules, solids and surfaces, with spin. DFT starts from a learned potential's guess (PET-MAD or PET-OMat) where that lies near the starting structure, and from the starting structure too where the guess goes far. A few collinear magnetic orders are tried wherever a moment survives, and the relaxation keeps the starting symmetry unless such an order lowers it. All this is at 0 K, for perfectly ordered crystals, without zero-point energy, spin–orbit coupling or a Hubbard U. VASP gives the energies, forces and stresses, and our own optimiser moves the atoms and the cell, with the stress corrected for the finite cutoff."}, "structure": {"cell": {"a": 4.178, "c": 7.1}, "sites": [["Rh", "4d", 0, 0.5, 0.25], ["Fe", "2a", 0, 0, 0], ["Sn", "2b", 0, 0, 0.5]], "relaxed_in": "BEEF-vdW", "starting_structure": "a calculated one from the Materials Project", "before_relaxation": {"space_group": "I4/mmm", "cell": {"a": 4.131, "c": 7.022}, "sites": [["Rh", "4d", 0, 0.5, 0.25], ["Fe", "2a", 0, 0, 0], ["Sn", "2b", 0, 0, 0.5]]}}, "values": {"volume_Å3_per_atom": 15.49, "density_g_per_cm3": 10.19, "formation_energy_eV_per_atom": -0.318, "band_gap_eV": 0.0, "magnetic_order": "ferromagnetic", "net_spin_moment_μB_per_formula_unit": 3.98, "largest_atomic_spin_moment_μB": 3.21}, "notes_on_the_results": {"notes": ["Relaxed Rh₂FeSn: space group I4/mmm, 4 atoms in the primitive cell, 15.49 Å³ per atom, 10.19 g/cm³", "Neighbours: Rh has 4 Fe at 2.74 Å, 4 Sn at 2.74 Å and 4 Rh at 2.95 Å [cuboctahedron]. Fe has 8 Rh at 2.74 Å and 4 Sn at 2.95 Å [cuboctahedron]. Sn has 8 Rh at 2.74 Å and 4 Fe at 2.95 Å [cuboctahedron].", "Formation energy: −0.318 eV per atom, from fcc Rh (space group Fm-3m), ferromagnetic bcc Fe (space group Im-3m) and grey Sn (space group Fd-3m).", "Magnetism: ferromagnetic, with a net moment of 3.98 μB per formula unit (μ₀M = 0.748 T). The moments within atomic spheres, whose radii are about 0.4 of each atom's shortest bond and so grow with it, are Rh 0.42, Fe 3.21 μB.", "This is the lowest state found from nine collinear starts. On the structure relaxed from parallel spins, rougher runs with fewer k-points give the states these energies in meV per Fe, by the share of Fe–Fe pairs that are opposed: parallel, 0; none at 4.18 Å, half at 4.61 Å and all at 7.08 Å, +49; 1/4 at 4.18 Å, 1/4 at 4.61 Å and half at 7.08 Å, +57; all at 4.18 Å, half at 4.61 Å and all at 7.08 Å, +69. With each relaxed and with the full k-points, the best other state of short period (all at 4.18 Å, half at 4.61 Å and none at 7.08 Å) lies 91 meV per Fe higher. An order that turns over less often, as with two layers up and two down, or unevenly, as with one spin in four, lies closer to parallel spins, at +49 meV per Fe in the rougher runs, but isn't counted as the best other state. At least one more order whose period is longer than the shortest in its direction lies closer too, and isn't counted either. The list leaves out further states, from +83 up.", "Band gap (BEEF-vdW): none, so it is a metal. The density of states at the Fermi level, averaged over about 0.1 eV, is 0.48 per eV per atom. Its spin polarisation is 43%, in favour of the minority spin."]}, "run_times": {"this_calculation": ["VASP, BEEF-vdW single point, 10 runs: from 35 s (4 atoms, 432 k-points, light settings) to 7.1 min (8 atoms, 392 k-points, spin-polarised) on 16 vCPUs, summing to 30 min.", "VASP, BEEF-vdW single point, 3 runs (16 atoms, 128 k-points, spin-polarised, light settings): 5.3 to 7.2 min each on 32 vCPUs, summing to 18 min.", "The learned potential PET-OMat, finite-difference Hessian to precondition DFT's relaxation, 6 runs: from 8 s to 11 s (both of those: 8 atoms) on 4 vCPUs (AMD EPYC), summing to 59 s.", "VASP, BEEF-vdW relaxation, 6 runs (spin-polarised): from 3.5 min (4 atoms, 7×7×7 k-mesh, 3 steps) to 22 min (8 atoms, 405 k-points, 3 steps) on 16 vCPUs (AMD EPYC), summing to 85 min.", "VASP, BEEF-vdW single point with band energies (4 atoms, 2,025 k-points, bands at 199 k-points, spin-polarised): 3.8 min on 16 vCPUs (Intel Xeon).", "Together these used 41 vCPU-hours."]}}